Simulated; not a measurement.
{"step": "cyclo[C(CH2CH3)(SiCl2)CHCHCHCH]* → cyclo[C(CH2CH3)(SiCl)CHCHCHCH]* + Cl*", "face": "NiSi(111)", "about": "Part of a network of reactions for the thermal atomic layer deposition of NiSi on itself. The slab was cut from the crystal at rev-vdW-DF2's lattice (a = 5.156, b = 3.364, c = 5.600 Å), and is 8.2 Å thick, with its lowest 57% of atoms held and Ni and Si outermost. In rev-vdW-DF2 it had the lowest surface energy, by only 1 to 3%, of 39 endings of 9 low-index faces that aren't polar, each in its smallest cell, at chemical potentials midway between those of the film's equilibria with its two neighbouring solids. In rev-vdW-DF2's tests of this slab with Cl, CO and an adatom, a finer k-mesh than the energies' moved an energy of adsorption by up to 0.01 eV (0.8%), a wider cell (where the site was the same) by 0.009 eV (0.7%), and more held layers by 0.03 eV (2.3%), where the percentages are of those energies' mean size.", "method": "Plane-wave PAW DFT in our DFT code. rev-vdW-DF2 made the structures and vibrations, from starts that learned potentials proposed, and r²SCAN+rVV10, optB88-vdW and RPBE are single points on those structures. optB88-vdW is close kin to rev-vdW-DF2, so their agreement shows little, and RPBE has no dispersion, so it binds large fragments too weakly. A star marks what is adsorbed. Each fragment is alone in its cell on a clean face, where a film that grows is crowded and rough. Energies are electronic, with no zero-point energy unless they say so. The slab is Ni56Si64, with its lowest 68 atoms held, in a cell of 1.54 nm² by 27.5 Å, with a dipole correction. Its k-mesh is 2×2 shifted for structures and 3×3 shifted for energies, which are extrapolated from a Gaussian smearing of 0.2 eV. Each energy had a search for lower electronic states. rev-vdW-DF2's also tested for a magnet, and the other methods have spin only where it found one. Wavenumbers are with the slab held still, so by the reduced mass the stretch of a bond to one of its atoms is too low, by up to about half where that atom is much the lighter. Reactants and products are each at their lowest found, and apart, from runs that aren't among those timed here. Atoms count as bonded within 1.22 times the sum of their covalent radii plus 0.1 Å, and hollows of different stacking aren't told apart.", "search": "The learned potential PET-MAD began 18 scans and 40 guesses with the bonds half made, and refined the lowest, which it also tried at 24 other places. Another learned potential climbed from 32 copies of the lowest tops. DFT tried 3 of the lowest paths, and a lower one may exist. Moves between sites and conformers are taken to be faster than the step. One calculator jumped between all these structures, which is the likely cause of any warning on its trajectory's energy.", "known_errors": ["Against 15 barriers of small molecules on Ru, Rh, Ir and NiAl, derived from measurements (three are those of functionals that match molecular beams, one of them RPBE), the mean absolute error was 0.41 eV (46% of the mean size) in rev-vdW-DF2, 0.50 (55%) in r²SCAN+rVV10, 0.35 (39%) in optB88-vdW and 0.16 (18%) in RPBE. On average rev-vdW-DF2 put the 7 from the gas 0.56 eV (77%) too low, the 5 splittings on the surface 0.29 eV (31%) too low and the 3 recombinations 0.28 eV (22%) too high. In rev-vdW-DF2, 29 differences between them of over 0.2 eV (0.87 on average) were 58% off, and 86% had the right sign. So rev-vdW-DF2 missed our pass mark (0.2 eV and 25%, with differences under 50% off and 85% right in sign). RPBE met it. Trends between faces are barely tested. No measured case had a halogen, a precursor or a large ligand, or was on Mo or a silicide.", "A random 162 steps were searched again on PET-MAD alone, about three times as hard and from another seed. In rev-vdW-DF2 its top was over 0.1 eV lower (about 14% of a typical barrier) in 24, and that much higher in 11. Only 10 of the lower ones were converged saddles that lead to the products, and those were at most 0.5 eV lower.", "As a test of the program alone, VASP made r²SCAN+rVV10 single points on the same structures for 1099 steps of smaller fragments without spin. Its barriers differed from our DFT code's by a mean 0.004 eV (0.6% of their mean size), and by at most 0.03."], "outcome": "The top is a saddle that was converged on DFT's forces, with a negative curvature along its mode. DFT relaxations from its two sides gave the structures before and after it. Those could stop at 0.05 eV/Å, so either may be a shelf and no true minimum.", "top_above_the_reactants_eV": {"rev-vdW-DF2": 0.19, "r²SCAN+rVV10": 0.18, "optB88-vdW": 0.18, "RPBE": 0.19, "range": "0.01 eV, 5% of their mean size (0.01 eV without RPBE)"}, "reaction_energy_eV": {"rev-vdW-DF2": -0.57, "r²SCAN+rVV10": -0.68, "optB88-vdW": -0.53, "RPBE": -0.59, "range": "0.15 eV, 25% of their mean size (0.15 eV without RPBE)", "signs": "agree"}, "rates": {"about": "By transition-state theory, at kT/h over the highest in free energy of the top and the two sides, with no tunnelling, diffusion or count of equivalent paths. Where two fragments meet, a constant is per site, and is to be multiplied by both coverages. The adsorbate's atoms vibrate harmonically on a rigid slab, with imaginary modes and those under 50 cm⁻¹ raised to that, which understates the entropy of what is loosely bound.", "°C": [200, 300, 400], "forward": {"rev-vdW-DF2_zero_point_change_to_the_top_eV": -0.01, "rev-vdW-DF2_prefactor_over_the_top_at_300_°C_per_s": "3.3e+12", "log10_rate_constant_per_s": {"rev-vdW-DF2": [10.5, 10.9, 11.1], "r²SCAN+rVV10": [10.6, 10.9, 11.2], "optB88-vdW": [10.7, 11.0, 11.2], "RPBE": [10.5, 10.9, 11.1], "range": [0.2, 0.1, 0.1], "range_without_RPBE": [0.2, 0.1, 0.1]}}, "backward": {"rev-vdW-DF2_zero_point_change_to_the_top_eV": -0.01, "rev-vdW-DF2_prefactor_over_the_top_at_300_°C_per_s": "3.9e+12", "log10_rate_constant_per_s": {"rev-vdW-DF2": [4.5, 5.9, 6.9], "r²SCAN+rVV10": [3.5, 5.1, 6.2], "optB88-vdW": [5.2, 6.5, 7.4], "RPBE": [4.3, 5.8, 6.8], "range": [1.7, 1.4, 1.2], "range_without_RPBE": [1.7, 1.4, 1.2]}}}, "in_rev-vdW-DF2": {"apart": {"cyclo[C(CH2CH3)(SiCl2)CHCHCHCH]*": "Si to 1 Ni; Cl to 1 Si; C to 1 Si (×2)", "cyclo[C(CH2CH3)(SiCl)CHCHCHCH]*": "Si to 1 Ni and 3 Si; C to 1 Si (×2)", "Cl*": "Cl to 1 Si"}, "along_the_path": {"before": {"eV_against_the_top_on_the_structures_mesh": -0.14, "parting_Si9–Cl11_Å": 2.38, "bonded": "Si to 1 Ni; Cl to 1 Si; C to 1 Si (×2)"}, "top": {"eV_against_the_top_on_the_structures_mesh": 0.0, "parting_Si9–Cl11_Å": 3.71, "bonded": "Si to 1 Ni and 1 Si; Cl to 1 Si; C to 1 Si (×2)"}, "after": {"eV_against_the_top_on_the_structures_mesh": -0.1, "parting_Si9–Cl11_Å": 3.87, "bonded": "Si to 1 Ni and 1 Si; Cl to 1 Si; C to 1 Si (×2)"}}, "at_the_top": {"bonds_to_the_slab_Å": {"Si9–Ni(s)": [2.15], "Si9–Si(s)": [2.67], "Cl11–Si(s)": [2.12], "C16–Si(s)": [1.95], "C18–Si(s)": [1.99]}, "own_bonds_Å": {"C1–C5": 1.53, "C5–C8": 1.55, "C8–Si9": 1.94, "Si9–Cl10": 2.1, "C8–C12": 1.5, "C12–C14": 1.34, "C14–C16": 1.49, "C8–C18": 1.56, "C16–C18": 1.57}, "bader_charge_e": -1.57, "bader_charges_e": {"C1": 0.03, "C5": 0.05, "C8": -0.59, "Si9": 1.56, "Cl10": -0.73, "Cl11": -0.75, "C12": -0.06, "C14": -0.04, "C16": -0.58, "C18": -0.56}, "work_function_eV": {"clean": 4.92, "with_it": 4.64}, "d_band_centre_of_the_bonded_atoms_when_clean_eV": -2.01, "largest_move_of_a_slab_atom_Å": 0.41, "wavenumbers_cm-1": "38 39 62 77 88 103 114 137 147 179 209 231 250 275 304 312 389 427 493 508 561 632 719 737 753 783 834 875 914 938 976 1004 1012 1050 1059 1088 1104 1123 1182 1222 1278 1305 1328 1372 1427 1448 1452 1577 2905 2907 2939 2954 2965 3013 3027 3076 3102", "structure_Å": "C1 0.00 0.00 4.99; H2 1.01 -0.14 4.59; H3 0.07 0.74 5.81; H4 -0.32 -0.95 5.44; C5 -0.98 0.50 3.93; H6 -0.58 1.41 3.46; H7 -1.92 0.79 4.42; C8 -1.41 -0.49 2.81; Si9 0.09 -1.10 1.75; Cl10 1.32 -2.35 2.90; Cl11 1.70 2.22 2.10; C12 -2.19 -1.67 3.31; H13 -1.77 -2.40 4.02; C14 -3.43 -1.73 2.80; H15 -4.17 -2.50 3.02; C16 -3.69 -0.64 1.80; H17 -4.59 -0.05 2.02; C18 -2.39 0.23 1.84; H19 -2.63 1.23 2.24; Si(s) 0.05 -2.79 -0.32; Ni(s) 0.51 -0.37 -0.23; Si(s) 1.77 1.59 0.08; Si(s) -3.96 -1.41 0.03; Si(s) -1.63 0.52 0.02"}}, "notes": ["Whatever has over nine atoms other than H is in a wider cell than the rest. Each energy is taken against its own cell's clean slab."], "doubts": ["Some of these results are doubtful; see the notes after them."], "notes_on_the_results": {"doubts": ["cyclo[C(CH2CH3)(SiCl)CHCHCHCH]* moves an atom of the slab by 1.14 Å, so it doesn't simply lie on the face as that was cut.", "On a rigid slab the saddle has no imaginary mode, so its lowest one is left out of the rates."]}, "run_times": ["a search for a fragment's poses with the learned potential PET-MAD (139 atoms): 1,125 s on 16 vCPUs (AMD EPYC).", "a search for a step's saddles with the learned potential PET-MAD (139 atoms): 826 s on 16 vCPUs (AMD EPYC).", "rev-vdW-DF2 search for a saddle and its ends in our DFT code, with the learned potential PET-MAD choosing the steps, 2 runs (139 atoms): 1,167 to 5,737 s each on 16 vCPUs (AMD EPYC).", "rev-vdW-DF2 relaxation of a slab in our DFT code (120 atoms): 55 s on 16 vCPUs (AMD EPYC).", "rev-vdW-DF2 single point on a slab in our DFT code, with a search for lower electronic states, 3 runs (120 to 139 atoms): 36 to 988 s each on 16 vCPUs (AMD EPYC).", "r²SCAN+rVV10 single point on a slab in our DFT code, with a search for lower electronic states, 2 runs (120 to 139 atoms): 214 to 444 s each on 16 vCPUs (AMD EPYC).", "optB88-vdW single point on a slab in our DFT code, with a search for lower electronic states, 2 runs (120 to 139 atoms): 69 to 131 s each on 16 vCPUs (AMD EPYC).", "RPBE single point on a slab in our DFT code, with a search for lower electronic states, 2 runs (120 to 139 atoms): 54 to 117 s each on 16 vCPUs (AMD EPYC).", "searches for saddles and their ends with a learned potential, and not DFT (139 atoms): 9 s on one shared H100.", "rev-vdW-DF2 force constants of an adsorbate by finite differences in our DFT code, 4 runs (139 atoms): 1,058 to 1,403 s each on 16 vCPUs (AMD EPYC)."]}